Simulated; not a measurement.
{"formula": "Cd", "space_group": "P6_3/mmc", "property": "sound speeds, the Debye temperature, and rough estimates of the thermal conductivity", "method": {"name": "Christoffel's equation for sound, starting from the crystal as relaxed in r²SCAN+D3", "program": "dft", "run_in": "r²SCAN+D3", "by_quantity": ["Debye temperature, longitudinal speed of sound, transverse speed of sound: r²SCAN+D3, from the elastic constants"], "in_general": "The elastic constants, from strained cells in the ground state's own method, give the speeds and the Debye temperature. Cahill's model gives the conductivity of a glass, and Slack's formula a rough one for the crystal, with no scattering calculated and the anharmonicity guessed from Poisson's ratio. In our test on 51 measured crystals, with r²SCAN's elastic constants, Slack's was typically off by a factor of 2.6, either way. The ground state's own program gives the stresses. Our own scripts fit the elastic constants to them, and apply the published formulas."}, "values": {"longitudinal_sound_speed_of_a_polycrystal_in_km/s": 3.22, "shear_sound_speed_of_a_polycrystal_in_km/s": 1.75, "Debye_mean_of_the_sound_speeds_in_km/s": 1.88, "highest_sound_speed_in_any_direction_in_km/s": 3.95, "lowest_sound_speed_in_any_direction_in_km/s": 1.5, "acoustic_impedance_of_a_polycrystal_in_MRayl": 28.2, "Debye_temperature_from_the_elastic_constants_in_K": 202, "least_lattice_thermal_conductivity_at_300_K_by_Cahill's_model_in_W/(m_K)": 0.47, "lattice_thermal_conductivity_at_300_K_by_Slack's_formula_in_W/(m_K)": null}, "structure": {"cell": {"a": 2.948, "c": 5.666}, "sites": [["Cd", "2c", "1/3", "2/3", 0.25]], "relaxed_in": "r²SCAN+D3", "starting_structure": "a measured one from the Crystallography Open Database"}, "notes_on_the_results": {"notes": ["Sound, from the elastic constants by the DFT code's r²SCAN+D3: in a polycrystal 3.22 km/s lengthwise and 1.75 in shear, from a bulk modulus of 54.9 GPa, a shear modulus of 26.9 GPa and a density of 8.75 g/cm³. Its acoustic impedance is 28.2 MRayl.", "The three waves' speeds in km/s are 3.95, 2.22 and 1.51 along a; 2.34, 1.51 and 1.51 along c. Over all directions they range from 1.50 to 3.95.", "Debye temperature: 202 K, from a mean speed of 1.88 km/s, which is over the single crystal's directions and weights the slowest waves most.", "Cahill's model gives 0.47 W/(m K) at 300 K for the conductivity that its lattice would have as a glass, which is roughly the least that it could have.", "In r²SCAN+D3 it is a metal, whose electrons carry and scatter heat, so Slack's estimate is left out."]}, "run_times": {"this_calculation": ["r²SCAN+D3 relaxation in a fixed cell for the elastic constants, 4 runs (2 atoms, 11,760 k-points): from 7 s (1 step) to 60 s (3 steps) on 16 vCPUs, summing to 2.1 min."]}}